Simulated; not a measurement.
{"formula": "InSn3", "space_group": "P-6m2", "property": "orbital make-up of the electronic states", "method": {"name": "r²SCAN, with Löwdin's projections of the states", "program": "our DFT code", "known_error": "In our tests on 61 crystals, our DFT code and VASP agreed within 0.05 eV on a centre and 1 point on a share nine times in ten, but another choice of orbitals often changes a share by 10 to 60% of itself, and typically moves a centre by 0.1 eV, or by 0.3 for an early metal's d and 0.7 for a metal's p."}, "notes": ["Our DFT code projects the states on free atoms' orbitals, made orthogonal by Löwdin's method, and our own script averages over energy, so counts and shares are approximate.", "A shell's centre is the mean energy of the middle 80% of its filled states, over all its element's atoms, and its marks are the means around their 10% and 90% points. Its count includes its share of the bonds, so a formally empty shell has one too.", "Energies are from the Fermi level, and states are counted down to −17 eV. A shell may have gaps between its marks, so its centre is a mean and needn't be a level. Weight in a distant band can pull a mark far out, and the centre too.", "Densities of states are of both spins, and are converged to about 5%, except beside narrow peaks and in dips. Those at the Fermi level are averaged over about 0.1 eV, so beside a steep edge they take in its tail.", "The rest of the states lies in shells that aren't named, such as most elements' outer s, or in no orbital, as between the atoms.", "These states are calculated without spin–orbit coupling, which would split In 5p and Sn 5p.", "The remaining notes are on the crystal's structure and ground state.", "r²SCAN puts grey tin, the reference for Sn, about 0.1 eV per atom too far below white tin, the metal (against the real difference in Mehl et al., arXiv:2010.07168). So a metal's formation energy can be about 0.1 eV too high for each Sn atom, as our fit to measured intermetallics also finds, with a wide scatter. That changes its energy above the hull only where elemental Sn is a competing phase."], "caution": "The crystal's structure or ground state is in some doubt; see the notes after the results.", "values": {"filled_shells": {"In 5s": {"electrons_per_atom": 1.4, "centre_eV": -4.43, "lower_mark_eV": -8.3, "upper_mark_eV": -1.0}, "In 5p": {"electrons_per_atom": 1.7, "centre_eV": -3.86, "lower_mark_eV": -8.8, "upper_mark_eV": -0.5}, "Sn 5s": {"electrons_per_atom": 1.7, "centre_eV": -6.45, "lower_mark_eV": -9.9, "upper_mark_eV": -1.8}, "Sn 5p": {"electrons_per_atom": 2.3, "centre_eV": -3.3, "lower_mark_eV": -8.5, "upper_mark_eV": -0.5}}, "states_at_the_fermi_level_per_eV_per_atom": 0.54, "mean_states_per_eV_per_atom_in_ranges_from_the_fermi_level": {"−1.5 to 0 eV": 0.5, "−0.3 to 0 eV": 0.51, "0 to 0.3 eV": 0.49, "0 to 1.5 eV": 0.51}, "shares_at_the_fermi_level_percent": {"Sn 5p": 64, "In 5p": 14, "Sn 5s": 12, "In 5s": 7, "the rest": 3}, "states_at_the_fermi_level_per_eV_per_atom_of_its_element": {"In 5s": 0.14, "In 5p": 0.31, "Sn 5s": 0.087, "Sn 5p": 0.46}}, "structure": {"cell": {"a": 3.335, "c": 11.138}, "sites": [["In", "1a", 0, 0, 0], ["Sn", "1b", 0, 0, 0.5], ["Sn", "2h", "1/3", "2/3", 0.25]], "relaxed_in": "r²SCAN", "starting_structure": "a calculated one from the Alexandria database"}, "ground_state": {"method": "r²SCAN", "program": "our DFT code", "energy_above_hull_meV_per_atom": 186, "magnetic_order": "none"}, "notes_on_the_results": {"notes": ["Within 1.5 eV of the Fermi level the density of states, per eV and atom and averaged over about 0.1 eV, is highest (0.55) at −0.75 eV. Within 1.5 eV of the Fermi level it is lowest (0.38) at the lower end of that range.", "The remaining notes are on the crystal's structure and ground state.", "Another structure of this formula, one from the Materials Project in space group P6_3/mmc, lies 7 meV per atom below the crystal."]}, "run_times": {"this_property": ["Our DFT code, r²SCAN single point with density of states (4 atoms, 576 k-points, 3,174-point k-mesh for the density of states): 63 s on 4 vCPUs (Intel Xeon)."]}}